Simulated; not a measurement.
{"formula": "Ti3CN2", "space_group": "Immm", "property": "orbital make-up of the electronic states", "method": {"name": "r²SCAN, with Löwdin's projections of the states", "program": "our DFT code", "known_error": "In our tests on 61 crystals, our DFT code and VASP agreed within 0.05 eV on a centre and 1 point on a share nine times in ten, but another choice of orbitals often changes a share by 10 to 60% of itself, and typically moves a centre by 0.1 eV, or by 0.3 for an early metal's d and 0.7 for a metal's p."}, "notes": ["Our DFT code projects the states on free atoms' orbitals, made orthogonal by Löwdin's method, and our own script averages over energy, so counts and shares are approximate.", "A shell's centre is the mean energy of the middle 80% of its filled states, over all its element's atoms, and its marks are the means around their 10% and 90% points. Its count includes its share of the bonds, so a formally empty shell has one too.", "What a shell has below the lowest energy that is counted, as in the 2s bands of N, O and F, is left out, so its count can be short.", "Energies are from the Fermi level, and states are counted down to −12 eV. A shell may have gaps between its marks, so its centre is a mean and needn't be a level. Weight in a distant band can pull a mark far out, and the centre too.", "Densities of states are of both spins, and are converged to about 5%, except beside narrow peaks and in dips. Those at the Fermi level are averaged over about 0.1 eV, so beside a steep edge they take in its tail.", "The rest of the states lies in shells that aren't named, such as most elements' outer s, or in no orbital, as between the atoms. Most metals' empty p shells aren't projected on, so their neighbours' counts and shares take in part of that weight."], "values": {"filled_shells": {"Ti 3d": {"electrons_per_atom": 2.5, "centre_eV": -4.02, "lower_mark_eV": -7.1, "upper_mark_eV": -0.6}, "C 2p": {"electrons_per_atom": 3.4, "centre_eV": -3.94, "lower_mark_eV": -6.0, "upper_mark_eV": -2.3}, "N 2p": {"electrons_per_atom": 4.2, "centre_eV": -5.24, "lower_mark_eV": -6.7, "upper_mark_eV": -3.3}}, "states_at_the_fermi_level_per_eV_per_atom": 0.36, "mean_states_per_eV_per_atom_in_ranges_from_the_fermi_level": {"−1.5 to 0 eV": 0.2, "−0.3 to 0 eV": 0.32, "0 to 0.3 eV": 0.37, "0 to 1.5 eV": 0.54}, "shares_at_the_fermi_level_percent": {"Ti 3d": 83, "N 2p": 10, "C 2p": 5, "the rest": 2}, "states_at_the_fermi_level_per_eV_per_atom_of_its_element": {"Ti 3d": 0.59, "C 2p": 0.099, "N 2p": 0.11}}, "structure": {"cell": {"a": 3.014, "b": 4.256, "c": 9.058}, "sites": [["Ti", "2a", 0, 0, 0], ["Ti", "4i", 0, 0, 0.336], ["C", "2d", 0.5, 0, 0.5], ["N", "4j", 0.5, 0, 0.1659]], "relaxed_in": "r²SCAN", "starting_structure": "a calculated one from the Alexandria database"}, "ground_state": {"method": "r²SCAN", "program": "our DFT code", "energy_above_hull_meV_per_atom": 0, "magnetic_order": "none"}, "notes_on_the_results": {"notes": ["Within 1.5 eV of the Fermi level the density of states, per eV and atom and averaged over about 0.1 eV, is highest (0.79) at +1.40 eV. Within 1.5 eV of the Fermi level it is lowest (0.097) at the lower end of that range."]}, "run_times": {"this_property": ["Our DFT code, r²SCAN single point with density of states (6 atoms, 12×12×12 k-mesh, 23×23×23 k-mesh for the density of states): 15 s on 16 vCPUs (AMD EPYC)."]}}